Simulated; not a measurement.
{"material": "amorphous SiO₂/largely crystalline HfO₂ with an oxide layer of 75% Lu and 25% V", "family": "dipole layers between amorphous silica and largely crystalline hafnia", "design": {"dopant": "Lu", "codopant": "V", "share": 25}, "added_cations_1e14_per_cm2": {"Lu": 5.44, "V": 1.81}, "method": "Learned potentials made this structure. NEP89 quenched the two films, and PET-MAD relaxed them, and then, with every mass set to 25 u, melted the middle of the stack at 5000 K, held it at 3200 K for 4.5 ps, cooled it to 1400 K in 9 ps and then to 100 K, and relaxed it. r²SCAN at 500 eV (PAW, Γ point, dipole correction) then relaxed it for up to 12 steps, towards 0.12 eV/Å. Atoms tagged 0 stayed where the potentials put them, and those tagged 2 moved as one body. The undoped stacks' and crystalline oxides' values were calculated beforehand in the DFT code, with the same PAW files. A threshold shift is the vacuum step of a blank, which is the same stack with a layer of HfO₂, less this stack's.", "check_against_measurements": "This method missed its check: for six elements, differences between mean shifts were 0.32 V off, where 0.25 was allowed and predicting no change gives 0.44. That supports a large change's direction, and not its size. The other quantities are unchecked. No measured shift was compared for Lu. No measured shift was compared for V.", "limits": "There is no silicon channel, gate metal or fixed charge, and the layer was put at the interface by hand. The potentials have no explicit long-range electrostatics. PET-MAD's energies favour large dipoles more than r²SCAN's do, so it probably exaggerates differences between layers. The slab's free faces can set its gap. The melt's height is fixed by an assumed volume for each oxide, which the added thickness mostly repeats.", "note": "This is one small glass. Its step scatters from glass to glass by 0.6 to 1.2 V, depending on the layer, so only the mean of many is a prediction. A state's shares are as the DFT code divides it among the atoms, and another division would give other shares.", "zero_of_the_shifts": "The blank only adds HfO₂ to HfO₂, which should shift nothing, yet its vacuum step lies 0.26 ± 0.05 V from that of the stack with no layer, for an unknown cause. So the zero of these shifts is unsure by about that much, and those from the blank were mostly more negative than the measured ones. This layer's mean shift is negative from the blank and positive from the stack with no layer, so the calculation doesn't show which way it moves a threshold.", "threshold_shift_of_all_cells_V": {"mean": -0.107, "standard_error": 0.081, "cells": 127, "mean_from_the_stack_with_no_layer": 0.166}, "r2SCAN": {"vacuum_step_hafnia_less_silica_eV": -1.265, "slab_gap_eV": 1.66, "highest_filled_state_shares": {"O": 0.94, "Si": 0.0, "Hf": 0.04, "V": 0.0, "Lu": 0.02}, "lowest_empty_state_shares": {"O": 0.24, "Si": 0.01, "Hf": 0.02, "V": 0.73, "Lu": 0.0}, "threshold_shift_V": -0.395, "largest_force_left_eV_per_angstrom": 0.109, "dopants": {"Lu": {"effective_coordination_number": 4.66, "oxygen_bond_angstrom": 2.157, "share_of_its_oxygens_on_Si": 0.32, "share_of_its_oxygens_on_Hf": 0.5}, "V": {"effective_coordination_number": 3.64, "oxygen_bond_angstrom": 1.724, "share_of_its_oxygens_on_Si": 0.12, "share_of_its_oxygens_on_Hf": 0.5}}, "Si_O_Si_bridges": 44, "oxygens_on_one_Si": 8, "O_O_bonds": 0}, "structure_from_the_learned_potentials": {"cell_angstrom": [10.5, 10.5, 29.0], "elements": "O O O O O O Si O O O O Si O Si O O O O O O Si Si O O O Si O O Si Si O O Si O O O Si Si O O O Si O Si O Si O O O O O Si Si Si O O Si Si O Si O Si O Si O O O Si O O O Si O Hf Hf O O Hf O Hf Hf O O Hf O O Hf O O O O O Hf Hf Hf O O O O O O Hf O Hf O O O Hf O Hf O Hf Hf Hf O O Hf O O O O O O Hf O O O O O O O O Hf O O O Hf Hf O O Hf Hf O O O O V Lu O Lu Lu V O O O O O O Lu O Lu Lu O O O O", "tags": "0111001010010010101010111001010000101100101101000110011100100100110111011222112211222222211111112221222212221112211111212111122211211221212221111111111111111111111111", "positions_angstrom": [[5.513, 0.102, 5.368], [9.846, 0.642, 9.748], [0.062, 6.411, 11.948], [6.142, 7.14, 10.191], [1.048, 9.253, 6.131], [4.401, 6.578, 8.256], [4.32, 3.503, 9.499], [0.268, 1.223, 5.327], [5.422, 1.136, 12.775], [9.171, 1.807, 7.313], [7.974, 6.078, 5.198], [4.294, 2.119, 12.238], [6.774, 4.021, 6.177], [9.333, 6.546, 7.94], [6.006, 8.597, 12.493], [2.059, 8.61, 8.445], [9.89, 8.894, 11.119], [5.366, 3.629, 8.258], [9.375, 6.753, 9.564], [2.837, 3.448, 8.818], [5.066, 7.746, 9.165], [8.251, 4.642, 5.977], [4.392, 4.841, 10.448], [8.04, 7.056, 11.878], [7.594, 4.808, 14.879], [6.03, 10.327, 8.382], [4.247, 4.987, 6.214], [6.502, 0.124, 9.869], [10.263, 1.562, 8.465], [2.476, 8.791, 9.96], [8.074, 7.434, 7.386], [4.642, 2.486, 5.959], [9.298, 1.867, 5.693], [9.106, 3.44, 5.255], [7.487, 4.698, 18.38], [2.879, 0.58, 5.867], [6.41, 7.198, 11.778], [1.538, 6.127, 11.29], [4.71, 0.629, 7.841], [7.489, 8.835, 5.272], [2.861, 1.53, 12.743], [4.408, 0.924, 6.251], [1.975, 7.594, 10.878], [1.332, 2.079, 12.538], [7.22, 0.104, 7.328], [4.239, 5.058, 12.047], [5.75, 8.758, 8.145], [9.016, 5.047, 7.366], [2.831, 7.26, 6.311], [1.508, 2.968, 11.171], [1.727, 10.105, 10.485], [1.318, 0.357, 6.247], [1.547, 7.996, 7.038], [1.48, 3.63, 9.71], [3.292, 7.556, 14.759], [1.343, 5.223, 9.975], [7.268, 7.373, 5.952], [4.265, 6.544, 6.634], [5.568, 9.573, 16.346], [5.257, 3.793, 6.646], [1.049, 0.831, 7.784], [8.988, 9.555, 14.386], [5.643, 7.14, 5.992], [7.098, 10.354, 5.716], [4.464, 2.295, 10.589], [4.076, 8.697, 10.058], [0.276, 7.023, 7.32], [0.171, 10.337, 10.915], [5.417, 6.1, 12.489], [0.205, 3.046, 8.941], [8.124, 0.929, 5.055], [9.45, 7.3, 11.097], [0.757, 2.945, 13.747], [0.402, 1.913, 23.515], [0.403, 7.168, 23.513], [5.655, 3.066, 23.936], [5.616, 4.061, 16.518], [2.339, 8.843, 18.496], [9.157, 8.318, 23.938], [9.154, 9.753, 22.409], [0.262, 6.121, 19.88], [9.231, 4.701, 20.294], [2.148, 8.316, 23.939], [7.402, 7.17, 23.518], [7.402, 0.664, 21.928], [3.902, 0.664, 21.926], [2.153, 4.502, 22.416], [5.653, 8.318, 23.945], [9.153, 5.876, 23.886], [2.016, 7.266, 19.694], [5.565, 4.797, 20.194], [9.187, 0.008, 15.802], [3.959, 0.947, 19.847], [2.142, 3.45, 18.795], [7.392, 6.264, 19.698], [1.409, 8.246, 16.709], [7.406, 3.39, 22.122], [3.903, 5.915, 21.931], [0.406, 5.907, 21.933], [5.733, 2.031, 19.996], [0.404, 3.381, 22.124], [3.902, 7.166, 23.517], [5.65, 0.626, 23.883], [2.152, 9.751, 22.408], [0.421, 4.855, 18.27], [0.403, 8.631, 22.115], [2.156, 5.874, 23.888], [5.654, 4.507, 22.412], [3.793, 4.872, 18.262], [5.613, 3.509, 18.551], [7.014, 2.175, 14.996], [5.652, 9.754, 22.414], [9.157, 4.504, 22.415], [7.434, 0.774, 19.823], [7.331, 10.036, 18.275], [10.072, 6.124, 15.108], [1.356, 7.13, 15.05], [5.652, 10.002, 20.238], [2.151, 3.063, 23.944], [5.597, 7.352, 19.992], [3.903, 3.389, 22.127], [9.169, 7.204, 19.714], [2.075, 9.974, 20.222], [3.919, 6.202, 19.799], [0.562, 10.092, 18.089], [9.152, 0.623, 23.882], [3.904, 8.638, 22.128], [0.402, 0.657, 21.93], [9.198, 10.132, 20.33], [6.983, 7.261, 17.916], [7.402, 5.916, 21.934], [9.062, 2.042, 19.824], [9.244, 3.546, 18.523], [9.153, 3.066, 23.941], [5.651, 5.876, 23.886], [3.895, 10.062, 18.366], [7.403, 1.92, 23.511], [0.326, 0.837, 19.822], [7.402, 8.638, 22.127], [2.152, 0.621, 23.88], [3.902, 1.916, 23.512], [5.69, 8.783, 18.385], [2.179, 4.772, 20.318], [7.129, 2.182, 17.801], [9.329, 8.167, 17.175], [10.482, 8.855, 14.68], [7.245, 3.55, 15.884], [0.237, 4.173, 15.341], [0.344, 0.81, 12.195], [5.23, 8.446, 14.6], [7.113, 0.498, 16.405], [10.32, 9.305, 16.682], [7.777, 8.555, 14.817], [2.052, 5.342, 15.707], [0.521, 2.321, 18.258], [3.932, 7.489, 17.97], [8.532, 10.364, 13.114], [3.837, 2.375, 18.32], [7.899, 6.755, 15.959], [4.42, 3.662, 12.829], [6.821, 10.482, 11.881], [4.13, 5.857, 16.302], [5.829, 6.726, 15.461], [2.139, 2.004, 20.184], [9.058, 3.46, 16.478], [2.69, 5.599, 12.326]]}, "structure_after_r2SCAN": {"cell_angstrom": [10.5, 10.5, 29.0], "elements": "O O O O O O Si O O O O Si O Si O O O O O O Si Si O O O Si O O Si Si O O Si O O O Si Si O O O Si O Si O Si O O O O O Si Si Si O O Si Si O Si O Si O Si O O O Si O O O Si O Hf Hf O O Hf O Hf Hf O O Hf O O Hf O O O O O Hf Hf Hf O O O O O O Hf O Hf O O O Hf O Hf O Hf Hf Hf O O Hf O O O O O O Hf O O O O O O O O Hf O O O Hf Hf O O Hf Hf O O O O V Lu O Lu Lu V O O O O O O Lu O Lu Lu O O O O", "tags": "0111001010010010101010111001010000101100101101000110011100100100110111011222112211222222211111112221222212221112211111212111122211211221212221111111111111111111111111", "positions_angstrom": [[5.513, 0.102, 5.368], [9.848, 0.633, 9.738], [0.091, 6.411, 11.956], [6.174, 7.112, 10.142], [1.048, 9.253, 6.131], [4.401, 6.578, 8.256], [4.317, 3.506, 9.492], [0.268, 1.223, 5.327], [5.373, 1.128, 12.749], [9.171, 1.807, 7.313], [7.974, 6.078, 5.198], [4.267, 2.128, 12.222], [6.774, 4.021, 6.177], [9.333, 6.546, 7.94], [5.989, 8.596, 12.418], [2.059, 8.61, 8.445], [9.919, 8.871, 11.075], [5.366, 3.629, 8.258], [9.383, 6.726, 9.563], [2.837, 3.448, 8.818], [5.072, 7.741, 9.157], [8.251, 4.642, 5.977], [4.411, 4.844, 10.434], [8.058, 7.05, 11.862], [7.444, 4.436, 14.8], [6.03, 10.327, 8.382], [4.247, 4.987, 6.214], [6.494, 0.125, 9.865], [10.263, 1.562, 8.465], [2.489, 8.795, 9.956], [8.074, 7.434, 7.386], [4.642, 2.486, 5.959], [9.298, 1.867, 5.693], [9.106, 3.44, 5.255], [7.317, 4.269, 18.326], [2.879, 0.58, 5.867], [6.431, 7.205, 11.724], [1.554, 6.124, 11.255], [4.71, 0.629, 7.841], [7.489, 8.835, 5.272], [2.828, 1.554, 12.719], [4.408, 0.924, 6.251], [1.996, 7.594, 10.874], [1.293, 2.075, 12.524], [7.22, 0.104, 7.328], [4.252, 5.056, 12.029], [5.75, 8.758, 8.145], [9.016, 5.047, 7.366], [2.831, 7.26, 6.311], [1.465, 2.996, 11.178], [1.744, 10.109, 10.489], [1.318, 0.357, 6.247], [1.547, 7.996, 7.038], [1.472, 3.634, 9.703], [3.174, 7.29, 14.665], [1.341, 5.234, 9.939], [7.268, 7.373, 5.952], [4.265, 6.544, 6.634], [5.433, 9.173, 16.262], [5.257, 3.793, 6.646], [1.049, 0.831, 7.784], [8.899, 9.237, 14.326], [5.643, 7.14, 5.992], [7.098, 10.354, 5.716], [4.44, 2.301, 10.58], [4.09, 8.686, 10.061], [0.276, 7.023, 7.32], [0.178, 10.327, 10.9], [5.419, 6.127, 12.456], [0.203, 3.046, 8.931], [8.124, 0.929, 5.055], [9.472, 7.291, 11.085], [0.705, 2.874, 13.767], [0.232, 1.5, 23.424], [0.233, 6.755, 23.422], [5.485, 2.653, 23.846], [5.476, 3.666, 16.448], [2.189, 8.418, 18.405], [8.986, 7.905, 23.847], [8.983, 9.34, 22.318], [0.111, 5.682, 19.775], [9.103, 4.266, 20.205], [1.977, 7.902, 23.848], [7.232, 6.756, 23.427], [7.232, 0.251, 21.838], [3.732, 0.251, 21.835], [1.982, 4.089, 22.325], [5.483, 7.904, 23.855], [8.983, 5.462, 23.796], [1.846, 6.839, 19.587], [5.391, 4.378, 20.112], [9.111, -0.354, 15.765], [3.788, 0.515, 19.76], [1.985, 3.009, 18.716], [7.224, 5.851, 19.611], [1.268, 7.858, 16.595], [7.236, 2.977, 22.031], [3.732, 5.502, 21.84], [0.236, 5.494, 21.843], [5.554, 1.614, 19.926], [0.234, 2.968, 22.033], [3.732, 6.753, 23.427], [5.48, 0.213, 23.792], [1.981, 9.338, 22.317], [0.256, 4.427, 18.115], [0.232, 8.218, 22.024], [1.985, 5.46, 23.797], [5.484, 4.093, 22.321], [3.634, 4.444, 18.176], [5.446, 3.083, 18.479], [6.914, 1.772, 14.949], [5.482, 9.341, 22.323], [8.986, 4.091, 22.324], [7.261, 0.362, 19.738], [7.173, 9.613, 18.195], [9.93, 5.823, 15.127], [1.257, 6.819, 14.868], [5.487, 9.582, 20.15], [1.98, 2.65, 23.853], [5.431, 6.936, 19.903], [3.733, 2.976, 22.036], [9.017, 6.757, 19.604], [1.926, 9.551, 20.133], [3.754, 5.78, 19.711], [0.444, 9.695, 18.013], [8.981, 0.21, 23.791], [3.733, 8.224, 22.038], [0.232, 0.244, 21.839], [9.034, 9.708, 20.236], [6.826, 6.838, 17.826], [7.231, 5.503, 21.843], [8.893, 1.616, 19.768], [9.064, 3.11, 18.465], [8.983, 2.652, 23.85], [5.481, 5.462, 23.795], [3.738, 9.634, 18.275], [7.233, 1.507, 23.42], [0.151, 0.414, 19.747], [7.232, 8.224, 22.036], [1.981, 0.208, 23.789], [3.731, 1.503, 23.421], [5.534, 8.373, 18.301], [1.998, 4.348, 20.22], [6.986, 1.757, 17.767], [9.192, 7.827, 17.092], [10.383, 8.518, 14.566], [7.109, 3.178, 15.809], [0.131, 3.915, 15.477], [0.313, 0.799, 12.182], [5.126, 8.101, 14.48], [6.989, 0.08, 16.332], [10.231, 8.924, 16.605], [7.667, 8.257, 14.744], [1.963, 5.084, 15.614], [0.345, 1.897, 18.19], [3.782, 7.07, 17.885], [8.508, 10.136, 13.104], [3.675, 1.94, 18.234], [7.766, 6.407, 15.871], [4.43, 3.667, 12.821], [6.815, 10.507, 11.885], [4.017, 5.498, 16.236], [5.704, 6.368, 15.346], [1.976, 1.586, 20.106], [8.877, 3.077, 16.425], [2.692, 5.572, 12.289]]}, "run_times": ["melt and quench of 2 cells with the learned potential PET-MAD, 64 runs (166 atoms): 2,154 to 5,784 s each on 4 vCPUs (AMD EPYC, Intel Xeon).", "r²SCAN relaxation, 128 runs (166 atoms): 105 to 1,331 s each on 16 vCPUs (AMD EPYC, Intel Xeon).", "HSE06 single point, 4 runs (166 atoms): 448 to 877 s each on 16 vCPUs (AMD EPYC, Intel Xeon)."]}